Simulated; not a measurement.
{"formula": "ZnGa2Se4", "space_group": "I-4", "property": "the gap's shift by zero-point motion and by warming, and its slope", "method": {"name": "the gap with temperature, starting from the crystal as relaxed in r²SCAN", "program": "VASP 6.6.1; our DFT code; the learned potential PET-OMAD; the learned potential PET-MAD", "settings": {"functional": "r2SCAN"}, "run_in": "r²SCAN", "by_quantity": ["band gap: r²SCAN's gap plus its shift to 300 K, by r²SCAN's harmonic phonons, and in part a learned potential's expansion of a structure that it relaxed and DFT didn't", "slope of the gap with temperature, zero-point shift of the gap: r²SCAN's harmonic phonons, and in part a learned potential's expansion of a structure that it relaxed and DFT didn't"], "in_general": "Second-order perturbation theory (Allen, Heine and Cardona, non-adiabatic) shifts the ground state's band edges by PBEsol's or r²SCAN's harmonic phonons, corrected for long polar waves. Thermal expansion comes from a learned potential, which relaxes the crystal itself, and its effect from the ground state's method. Anharmonicity, spin–orbit coupling and excitons are omitted. PBE's zero-point shifts mostly lie within 25% of measured ones (Miglio and others, 2020), and slopes are usually too gentle. A run that names no functional takes r²SCAN where the tool allows that for the crystal, and otherwise PBEsol. In our tests on 15 crystals, r²SCAN's zero-point shifts were 40% over measured ones at the median. PBEsol's shifts are ABINIT's or Quantum ESPRESSO 7.5's, with our own pseudopotentials. r²SCAN's are VASP's, from displaced supercells. Our scripts join the sums and work out α, the expansion, supercells' force constants and, outside ABINIT, the longest waves."}, "caution": "Some of these results are doubtful; see the notes after them.", "values": {"zero-point_shift_of_the_gap_with_r²SCAN's_phonons_in_meV": -91, "shift_of_the_gap_at_300_K_from_the_static_crystal's_with_r²SCAN's_phonons_in_meV": -236, "change_of_the_gap_with_temperature_near_300_K_with_r²SCAN's_phonons_in_meV/K": -0.656, "change_of_the_gap_with_temperature_near_300_K_at_a_fixed_lattice_with_r²SCAN's_phonons_in_meV/K": -0.541, "zero-point_shift_of_the_gap_at_a_fixed_lattice_with_r²SCAN's_phonons_in_meV": -77, "shift_of_the_gap_at_300_K_at_a_fixed_lattice_with_r²SCAN's_phonons_in_meV": -198, "band_gap_at_300_K_with_r²SCAN's_phonons_in_eV": 1.81, "Fröhlich_coupling_α_of_the_more_strongly_coupled_carrier_with_r²SCAN's_phonons": 0.9}, "structure": {"cell": {"a": 5.569, "c": 10.929}, "sites": [["Zn", "2a", 0, 0, 0], ["Ga", "2b", 0, 0, 0.5], ["Ga", "2c", 0, 0.5, 0.25], ["Se", "8g", 0.2362, 0.257, 0.6322]], "relaxed_in": "r²SCAN", "starting_structure": "a calculated one from the Materials Project"}, "notes_on_the_results": {"notes": ["The gap with temperature, by the non-adiabatic theory of Allen, Heine and Cardona in VASP, with r²SCAN's electrons and harmonic phonons in the ground state's own cell. Between the ground state's band edges this calculation has a gap of 2.02 eV.", "At a fixed lattice, zero-point motion moves the valence edge (at Γ) by +42 meV and the conduction edge (at Γ) by −35, and so the gap by −77. At 300 K these are +100, −98 and −198 meV.", "For comparison, the long-range field of polar phonons alone would bind a hole by 26 meV (α = 0.89, with ⟨√m⟩² = 0.8 electron masses), and an electron by 12 meV (α = 0.41, with ⟨√m⟩² = 0.17 electron masses). That is Fröhlich's αħω, with ε∞ = 6.7, ε₀ = 9.8 and a mean polar phonon of 30 meV. The Born charges and ε∞ are by perturbation theory in our DFT code, with r²SCAN.", "The phonons' mean energy is 20 meV. The atoms' root mean square displacements along one axis at 0 and 300 K are, in pm: Zn 4.8 and 11.1; Ga 4.4 and 9.9; Se 4.3 and 9.8.", "The thermal expansion is by the quasi-harmonic approximation to first order, in the learned potential PET-OMAD, on a structure that the potential relaxed and DFT didn't. Put on the ground state's own cell, it changes the volume by +0.44% at 0 K and +1.23% at 300 K, by which temperature it has changed a by +0.45% and c by +0.33%. In r²SCAN that moves the gap by −14 and −38 meV, with a slope of −0.116 meV/K near 300 K. A second learned potential, PET-MAD, gives its own expansion, likewise of a structure that it relaxed, by which the gap in r²SCAN moves by −14 and −34 meV, with a slope of −0.100 meV/K. Such potentials' expansions are typically 10 to 20% off measurement, and they often err on which axis expands more.", "In all, the gap lies −91 meV from the static crystal's at 0 K, and −236 meV at 300 K. Near 300 K it changes by −0.656 meV/K: −0.541 by vibrations and −0.116 by expansion. With r²SCAN's static gap of 2.04 eV, that leaves 1.81 eV at 300 K.", "The phonons were calculated in one supercell, of 56 atoms and with one wave vector for its electrons, and interpolated to a mesh of 18×18×18, with a correction for longer polar waves. Halving that mesh moves the shifts at 0 and 300 K by 9 and 2 meV, and the slope by 0.03 meV/K. The interpolation has the atoms' dipoles but not their quadrupoles, which overstates the piezoelectric coupling to sound, and can steepen the gap's fall by a few hundredths of a meV/K."], "on_the_method": {"caveats": ["A second learned potential, PET-MAD, gives its own expansion, likewise of a structure that it relaxed, by which the gap in r²SCAN moves by −14 and −34 meV, with a slope of −0.100 meV/K. Such potentials' expansions are typically 10 to 20% off measurement, and they often err on which axis expands more."]}}, "run_times": {"this_calculation": ["Our DFT code, r²SCAN single point, 8 runs (7 atoms): from 9 s (5×5×5 k-mesh) to 25 s (245 k-points) on 4 vCPUs (Intel Xeon), summing to 2.7 min.", "Our DFT code, r²SCAN DFPT permittivity and Born charges with their ground state (7 atoms, 5×5×5 k-mesh, further k-points of its own for the field's response): 19 s on 16 vCPUs (AMD EPYC).", "The learned potential PET-OMAD, relaxation, and quasi-harmonic phonons in supercells (7-atom unit cell): 1.8 min on 4 vCPUs (AMD EPYC).", "Our DFT code, r²SCAN single point with band energies, 7 runs (7 atoms, 4×4×4 k-mesh): from 12 s (bands at 24 k-points) to 22 s (bands at 44 k-points) on 4 vCPUs (Intel Xeon), summing to 1.8 min.", "The learned potential PET-MAD, relaxation, and quasi-harmonic phonons in supercells (7-atom unit cell): 2.3 min on 4 vCPUs (AMD EPYC)."]}}